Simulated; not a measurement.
{"formula": "La4N2Se3", "space_group": "C2/c", "property": "point defect", "of": {"defect": "interstitial Se"}, "method": {"name": "r²SCAN+rVV10 supercell at one k-point, searched from several starting structures in PBEsol, relaxed in VASP, given its energies by single points in our DFT code, corrected for its size, and set against HSE06's band edges", "program": "VASP 6.6.1 for the supercells' structures, with our DFT code for their energies, our DFT code for the band edges and the permittivity, and pydefect 0.10.1 for the correction", "known_error": "This sort of defect wasn't checked systematically, but donors' levels deeper than 0.1 eV were 0.4 eV from measured ones on average, and anion vacancies' 0.6 eV; formation energies were 0.5 eV off for Schottky and Frenkel pairs, nearly all in halides, and a like calculation of neutral oxygen vacancies was 0.8 eV off. All those tests but the oxygen vacancies' had VASP's energies for the supercells, and not our DFT code's. The cells weren't relaxed again in our DFT code, which would usually change the energies only slightly. A capture's relaxation and emission peak are more sensitive to that."}, "notes": ["Charges from +2 to −2 were calculated, in a supercell of 54 atoms whose images lie 10.3 Å apart. There, at one mean-value k-point, away from Γ, VASP relaxed 22 defect structures with PBEsol, and then, with r²SCAN+rVV10, the best at each charge that the defect held. A relaxation stops, often at its first step in the second functional, once it is predicted to gain under 4 meV more in the first or 8 meV in the second, and that gain is counted. One that runs out of steps may have up to 50 meV left. The size correction (after Kumagai and Oba) uses a static permittivity of 15 to 23 by axis.", "N₂ is taken as no richer than at 1000 K and 1 bar, and all else is at 0 K.", "Each charge's spin was chosen at a k-point that splits degenerate levels, and in PBEsol unless another came close there, so a higher one may be the true one. Only its likeliest places were calculated, so a lower one may have been missed. Only the nearest neighbours are listed, so longer bonds may be left out.", "The remaining notes are on the crystal's structure and ground state.", "The gap in r²SCAN+rVV10 is typically 20 to 30% too narrow, by our tests."], "caution": "Some of these results are doubtful; see the notes after them.", "values": {"host_band_gap_eV": 2.39, "stable_charges": [2, 0, -2], "transition_levels": [{"charges": "+2/0", "above_valence_band_eV": 0.79, "below_conduction_band_eV": 1.6}, {"charges": "0/-2", "above_valence_band_eV": 1.66, "below_conduction_band_eV": 0.72}], "formation_energy_with_fermi_level_at_valence_band_top_eV": {"+2": 1.6, "+1": 2.86, "0": 3.18, "-1": 5.08, "-2": 6.51}, "formation_energy_with_fermi_level_in_mid_gap_eV": 3.18, "growth_for_these_energies": {"favours_the_defect": "most", "chemical_potentials_from_elements_at_0_K_eV": {"Se": -2.17}, "in_equilibrium_with": ["N₂ gas at 1000 K and 1 bar", "solid La₃NSe₃ (structure by analogy)"]}, "opposite_growth": {"chemical_potentials_from_elements_at_0_K_eV": {"Se": -3.91}, "in_equilibrium_with": ["solid LaSe from the Materials Project", "solid La₃N₂Se from OQMD"], "adds_to_formation_energy_eV": 1.73}, "capture_of_a_carrier": {"charge_before": 1, "captures": "hole", "zero_phonon_line_eV": 1.26, "relaxation_energy_eV": null, "mean_phonon_energy_meV": null, "huang_rhys_factor": null, "classical_barrier_to_nonradiative_capture_eV": null, "emission_peak_if_radiative_eV": null, "emission_width_at_300_K_eV": null}}, "structure": {"cell": {"a": 13.347, "b": 10.342, "c": 6.57, "beta": 89.96}, "sites": [["La", "8f", 0.1255, 0.1816, 0.0295], ["La", "8f", 0.1647, 0.422, 0.5741], ["N", "8f", 0.2058, 0.3745, 0.9164], ["Se", "4e", 0, 0.4031, 0.25], ["Se", "8f", 0.1162, 0.1308, 0.5356]], "relaxed_in": "r²SCAN+rVV10", "starting_structure": "a calculated one from the Materials Project"}, "ground_state": {"method": "r²SCAN+rVV10", "program": "our DFT code", "energy_above_hull_meV_per_atom": 0, "magnetic_order": "none"}, "notes_on_the_results": {"notes": ["Aligned by the mean electrostatic potential, HSE06's valence-band top lies 0.33 eV below r²SCAN+rVV10's, and its conduction-band bottom 0.18 eV above r²SCAN+rVV10's, whose gap is 1.88 eV with the supercell's settings. Unless it is said below, a deep level stays put while those edges move, so its depth changes by that edge's shift.", "The formation energies and levels are from single points in our DFT code with r²SCAN+rVV10, at the same k-point, on the structures that VASP relaxed: the perfect cell's and the defect's at charges of +2, +1, 0, −1 and −2, and also as the trapped hole distorts it. The elements' energies are our DFT code's too, as the chemical potentials are. The structures, the spins, the orbitals that decide which states count and the relaxation that follows a capture are VASP's. So are r²SCAN's own gap and band edges above, and the energy by which the perfect crystal traps a carrier, which therefore compares only roughly with the energies here.", "The level (+2/0) takes more than one electron at once (negative U), and there the charge +1 lies 0.47 eV higher. The level (0/−2) takes more than one electron at once (negative U), and there the charge −1 lies 0.24 eV higher.", "At a charge of −2, it has 4 La at 2.82 to 2.85 Å, 2 Se at 3.10 Å and 2 N at 3.24 Å. At a charge of 0, it has 2 Se at 2.48 to 2.66 Å and 2 La at 2.89 Å. At a charge of +2, it has 2 N at 1.89 to 1.92 Å, and one La atom has moved 0.7 Å away from it.", "From its element at 0 K, whatever else that would form, it costs 2.17 eV less.", "At a charge of +1 the defect can capture a hole from the valence-band top, which frees 1.26 eV. The energy that the atoms then give to phonons is uncertain, since before they move the captured carrier may lie partly in a band, so it isn't given, and nor is what follows from it. Any error in HSE06's gap passes into these energies. This capture is at the level (+2/+1), 1.26 eV above the valence-band top and 1.13 eV below the conduction-band bottom. That isn't among the levels above, since the state at a charge of +1 misses being stable by 0.47 eV where it comes nearest. In that state, with one unpaired electron and 50% of the atoms' spin on one N, it has 2 Se at 2.49 to 2.66 Å and 2 La at 2.89 Å. The hole is taken from its band's edge, though by this method it first traps itself in this crystal, by perhaps 0.17 eV, which would lower the zero-phonon line by as much.", "Much of the conduction-band bottom lies on La, whose 4f levels r²SCAN+rVV10 misplaces, so the defect's levels are less sure than usual. Not every starting structure settled in the search for a distortion that traps a hole at a charge of −2, so a lower state at a charge of −1 may have been missed.", "Another form of this crystal is 2 meV per atom lower, so this one may be unstable to a distortion that this supercell can't hold."]}, "run_times": {"this_property": ["Our DFT code, r²SCAN single point (18 atoms, 24 k-points): 17 s on 4 vCPUs (AMD EPYC).", "Our DFT code, r²SCAN single point (18 atoms, 90 k-points): 15 s on 16 vCPUs (AMD EPYC).", "Our DFT code, r²SCAN single point with band energies, 3 runs (18 atoms, 24 k-points): from 12 s (bands at 63 k-points) to 19 s (bands at 66 k-points) on 16 vCPUs, summing to 46 s.", "Our DFT code, r²SCAN single point with band energies (18 atoms, 24 k-points, bands at 15 k-points): 21 s on 4 vCPUs (AMD EPYC).", "Our DFT code, HSE06 single point with band energies (18 atoms, 36 k-points, bands at 5 k-points): 4.5 min on 32 vCPUs (AMD EPYC).", "Our DFT code, r²SCAN single point with band energies (18 atoms, 50 k-points, bands at 4 k-points): 31 s on 4 vCPUs (AMD EPYC).", "Our DFT code, r²SCAN DFPT Γ-point phonons, permittivity and Born charges with their ground state (18 atoms, 32 k-points, further k-points of its own for the field's response): 83 s on 16 vCPUs (AMD EPYC).", "pydefect, finite-size charge corrections, 31 runs: 2 to 6 s each on 4 vCPUs, summing to 88 s.", "Our DFT code, r²SCAN+rVV10 single point, 7 runs (1 k-point): from 39 s (55 atoms) to 2.8 min (55 atoms, spin-polarised, charged cell) on 4 vCPUs (Intel Xeon), summing to 8.7 min.", "Our DFT code, r²SCAN+rVV10 single point with band energies, 2 runs (18 atoms, 50 k-points): 67 s (bands at 4 k-points) and 71 s (bands at 13 k-points) on 4 vCPUs (Intel Xeon).", "Its runs, timed or not, include those on the perfect crystal, and any on an element, but not those behind its hull of competing phases."]}}